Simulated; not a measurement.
{"formula": "Cu6Br5Cl", "space_group": "P3m1", "property": "relaxed structure and formation energy", "method": {"name": "r²SCAN+rVV10", "program": "dft", "known_error": "On layered crystals in our tests, it missed measured formation enthalpies by 0.08 eV per atom and volumes by 1.9% on average. Its competing phases and elements may have used any of our builds. Put on one zero, their energies agreed within 0.13 meV per atom in nine of ten, but about one magnetic run in fifty ended in another state."}, "notes": ["A learned potential took the relaxation's first steps, and DFT finished it. No distortion of lower symmetry was looked for, except any that an order of spins or orbitals brings, so the crystal may be unstable against one.", "The hull is built from a list of measured and predicted phases of these elements, in the same method. Most of those were relaxed by a learned potential and then loosely by DFT, which in a few left the potential's cell as it was.", "In our tests the cohesive energies of 22 transition metals missed by 0.4 eV per atom on average, and a compound carries its elements' errors in proportion.", "A label such as Cu1 counts that element's sites, in the structure's order.", "The formation energy is relative to fcc Cu, solid Br₂ and Cl₂ molecules.", "Our list of phases has no other structure of this formula, so none was compared.", "r²SCAN binds monovalent Cu in halides too weakly against divalent Cu and the metal, by 0.3 to 0.5 eV for each Cu atom in our tests against measurement. So it makes the real CuCl, CuBr and CuI unstable, and halides with less Cu too stable.", "r²SCAN+rVV10 puts Cu's and Ag's filled d levels too high, so such a compound's gap is typically 1 to 2 eV too narrow, and can close."], "values": {"formation_energy_eV_per_atom": -0.35, "energy_above_hull_meV_per_atom": 51, "cohesive_energy_eV_per_atom": 3.14, "band_gap_eV": 1.35, "gap_is_direct": false, "least_direct_gap_eV": 1.47, "density_g_per_cm3": 5.35, "volume_Å3_per_atom": 21.12, "magnetic_order": "none", "dimensions_of_bonding": 2, "is_polar": true, "nearest_neighbours_Å": {"Cu–Cl": 2.31, "Cu–Br": 2.46}, "neighbours": {"Cu1, Cu3, Cu4 and Cu5": "4 Br at 2.46 to 2.50 Å and 3 Cu at 2.58 Å [CuBr₄ tetrahedron, angles 101 to 117°]", "Cu2": "1 Cl at 2.31 Å, 3 Br at 2.49 Å and 3 Cu at 2.63 Å [CuClBr₃ tetrahedron, angles 102 to 117°]", "Cu6": "3 Cl at 2.40 Å, 1 Br at 2.51 Å and 3 Cu at 2.63 Å [CuCl₃Br tetrahedron]", "Br1, Br2, Br3, Br4 and Br5": "4 Cu at 2.46 to 2.51 Å", "Cl": "4 Cu (1 at 2.31 and 3 at 2.40 Å)"}, "lowest_mixture_of_other_formulas": [{"formula": "Cu3Br4", "space_group": "P-43m", "share_of_atoms": 0.729, "formation_energy_eV_per_atom": -0.405, "structure_is_from": "OQMD"}, {"formula": "Cu3Cl4", "space_group": "I-42m", "share_of_atoms": 0.146, "formation_energy_eV_per_atom": -0.725, "structure_is_from": "OQMD"}, {"formula": "Cu", "share_of_atoms": 0.125}], "energy_above_that_mixture_meV_per_atom": 51}, "structure": {"cell": {"a": 3.851, "c": 19.73}, "sites": [["Cu", "1a", 0, 0, 0], ["Cu", "1a", 0, 0, 0.3238], ["Cu", "1a", 0, 0, 0.6605], ["Cu", "1b", "1/3", "2/3", 0.594], ["Cu", "1b", "1/3", "2/3", 0.9336], ["Cu", "1c", "2/3", "1/3", 0.2529], ["Br", "1a", 0, 0, 0.5359], ["Br", "1a", 0, 0, 0.8754], ["Br", "1b", "1/3", "2/3", 0.0582], ["Br", "1b", "1/3", "2/3", 0.7187], ["Br", "1c", "2/3", "1/3", 0.3802], ["Cl", "1a", 0, 0, 0.2068]], "relaxed_in": "r²SCAN+rVV10", "before_relaxation": {"source": "a calculated one, made by putting other elements into a structure from the Materials Project or the Crystallography Open Database and relaxing it with the learned potential PET-OMat", "space_group": "P3m1", "cell": {"a": 3.924, "c": 20.743}, "sites": [["Cu", "1a", 0, 0, 0], ["Cu", "1a", 0, 0, 0.3257], ["Cu", "1a", 0, 0, 0.6621], ["Cu", "1b", "1/3", "2/3", 0.5976], ["Cu", "1b", "1/3", "2/3", 0.9353], ["Cu", "1c", "2/3", "1/3", 0.259], ["Br", "1a", 0, 0, 0.5425], ["Br", "1a", 0, 0, 0.8803], ["Br", "1b", "1/3", "2/3", 0.0548], ["Br", "1b", "1/3", "2/3", 0.7172], ["Br", "1c", "2/3", "1/3", 0.3797], ["Cl", "1a", 0, 0, 0.2134]]}}, "notes_on_the_results": {"notes": ["Through their 4 Br, Cu1 and Cu3 to Cu5 each share edges with 3 Cu, and corners with 6 Cu (Cu–Br–Cu 101°). Through its 3 Br and 1 Cl, Cu2 shares edges with 3 Cu, and corners with 6 Cu (Cu–Br–Cu 102°). Through its 1 Br and 3 Cl, Cu6 shares edges with 3 Cu, and corners with 6 Cu (Cu–Cl–Cu 107°).", "The strongest bonds, judged by their lengths, form layers, and the shortest contact between those is Br–Cl at 3.68 Å.", "No moments survive from a start with parallel spins.", "The band gap is indirect, from a point near k = (0.07, 0.07, 0) to Γ. At their nearest, the two edges' k-points lie 0.24 Å⁻¹ apart. The least direct gap lies at Γ. Here k is in the reciprocal axes of the conventional cell."]}, "run_times": {"relaxation_and_ground_state": ["The learned potential PET-MAD, first guess at the structure, which DFT may not use (12 atoms): 15 s on 4 vCPUs (AMD EPYC).", "r²SCAN+rVV10 single point (12 atoms, 36 k-points, spin-polarised): 11 s on 4 vCPUs (AMD EPYC 9R45).", "r²SCAN+rVV10 relaxation (12 atoms, 36 k-points, 7 steps): 22 s on 4 vCPUs (Intel Xeon 6975P-C).", "r²SCAN+rVV10 relaxation (12 atoms, 200 k-points, 2 steps): 7 s on 16 vCPUs (AMD EPYC).", "r²SCAN+rVV10 single point with band energies (12 atoms, 36 k-points, bands at 56 k-points): 5 s on 16 vCPUs (AMD EPYC 9R45).", "r²SCAN+rVV10 single point with band energies, 2 runs (12 atoms, 36 k-points, bands at 21 k-points): 16 to 37 s each on 4 vCPUs (AMD EPYC).", "Together these used 9.9 vCPU-minutes."]}}